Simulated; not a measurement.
{"formula": "C5H5Br3GaN", "space_group": "P2_1/c", "property": "relaxed structure and formation energy", "method": {"name": "r²SCAN+rVV10", "program": "dft", "known_error": "On molecular and organic crystals with hydrogen in our tests, none with a Hubbard U, it put 14 formation energies 0.1 eV per atom below their measured enthalpies, and made volumes 5% too small, on average. Its competing phases and elements may have used any of our builds. Put on one zero, their energies agreed within 0.13 meV per atom in nine of ten, but about one magnetic run in fifty ended in another state."}, "notes": ["The hull is built from a list of measured and predicted phases of these elements, in the same method. Most of those were relaxed by a learned potential and then loosely by DFT, which in a few left the potential's cell as it was.", "The formation energy leaves out zero-point energy, which matters with so much hydrogen.", "The cohesive energy is relative to free atoms, and not to free molecules.", "An organic compound can lie far above the hull and still keep, since its bonds change only over high barriers.", "The groups are judged by their atoms' distances, and leave out bonds to metals.", "A label such as H1 counts that element's sites, in the structure's order.", "Our list of phases has no other structure of this formula, so none was compared.", "In a crystal of molecules, the gap in r²SCAN+rVV10 was typically 35 to 45% narrower than by G₀W₀ in our tests."], "structure": {"cell": {"a": 6.628, "b": 16.055, "c": 10.112, "beta": 116.76}, "sites": [["N", "4e", 0.2312, 0.1955, 0.2218], ["H", "4e", 0.1041, 0.7127, 0.4283], ["H", "4e", 0.1052, 0.5381, 0.7134], ["H", "4e", 0.2002, 0.5625, 0.4365], ["H", "4e", 0.4373, 0.6689, 0.13], ["H", "4e", 0.4958, 0.0165, 0.3699], ["Ga", "4e", 0.3097, 0.1857, 0.7193], ["C", "4e", 0.0214, 0.167, 0.1371], ["C", "4e", 0.0292, 0.5833, 0.3676], ["C", "4e", 0.1411, 0.0278, 0.2162], ["C", "4e", 0.3577, 0.0578, 0.3034], ["C", "4e", 0.3969, 0.1422, 0.3045], ["Br", "4e", 0.0305, 0.1243, 0.5112], ["Br", "4e", 0.3418, 0.1248, 0.9355], ["Br", "4e", 0.3415, 0.6876, 0.7827]], "relaxed_in": "r²SCAN+rVV10", "before_relaxation": {"source": "a measured one from the Crystallography Open Database", "space_group": "P2_1/c", "cell": {"a": 6.662, "b": 16.146, "c": 10.261, "beta": 116.62}, "sites": [["N", "4e", 0.2352, 0.1962, 0.226], ["H", "4e", 0.078, 0.706, 0.407], ["H", "4e", 0.103, 0.523, 0.716], ["H", "4e", 0.169, 0.569, 0.417], ["H", "4e", 0.463, 0.664, 0.143], ["H", "4e", 0.472, 0.022, 0.36], ["Ga", "4e", 0.3132, 0.1857, 0.7246], ["C", "4e", 0.0253, 0.1679, 0.1451], ["C", "4e", 0.0255, 0.585, 0.3586], ["C", "4e", 0.1419, 0.0297, 0.2222], ["C", "4e", 0.3582, 0.0587, 0.3041], ["C", "4e", 0.3999, 0.1421, 0.3054], ["Br", "4e", 0.0381, 0.125, 0.5205], ["Br", "4e", 0.339, 0.127, 0.9361], ["Br", "4e", 0.3408, 0.6865, 0.7756]]}}, "values": {"formation_energy_eV_per_atom": -0.307, "energy_above_hull_meV_per_atom": 138, "cohesive_energy_eV_per_atom": 4.47, "band_gap_eV": 3.93, "gap_is_direct": true, "least_direct_gap_eV": 3.93, "density_g_per_cm3": 2.69, "volume_Å3_per_atom": 16.01, "magnetic_order": "none", "covalent_groups_of_non_metals_per_formula_unit": {"C5H5N": 1}, "dimensions_of_bonding": 0, "is_polar": false, "nearest_neighbours_Å": {"H–C": 1.08, "N–C": 1.34, "N–Ga": 1.98, "Ga–Br": 2.31}, "neighbours": {"N": "2 C at 1.34 and 1.35 Å (120° apart) and 1 Ga at 1.98 Å", "H1, H2, H3, H4 and H5": "1 C at 1.08 Å", "Ga": "1 N at 1.98 Å and 3 Br (1 at 2.31 and 2 at 2.32 Å) [GaNBr₃ tetrahedron, angles 105 to 113°]", "C1 and C5": "1 H at 1.08 Å, 1 N at 1.34 to 1.35 Å and 1 C at 1.38 Å (N–C–C 121°)", "C2, C3 and C4": "1 H at 1.08 Å and 2 C at 1.38 to 1.39 Å (C–C–C 119°)", "Br1, Br2 and Br3": "1 Ga at 2.31 to 2.32 Å"}, "lowest_mixture_of_other_formulas": [{"formula": "NH4GaBr4", "space_group": "Pnma", "share_of_atoms": 0.5, "formation_energy_eV_per_atom": -0.757, "structure_is_from": "our own calculations"}, {"formula": "C", "share_of_atoms": 0.3}, {"formula": "CH4", "space_group": "I-43m", "share_of_atoms": 0.167, "formation_energy_eV_per_atom": -0.258, "structure_is_from": "the Materials Project"}, {"formula": "GaN", "space_group": "P6_3mc", "share_of_atoms": 0.033, "formation_energy_eV_per_atom": -0.713, "structure_is_from": "the Materials Project"}], "energy_above_that_mixture_meV_per_atom": 138}, "measured": ["Measured at 123 K: a = 6.662 Å, b = 16.146 Å, c = 10.261 Å and β = 116.62° (Timoshkin et al., Inorganic Chemistry, 2012; COD 4330862). The relaxed volume is 2.6% smaller. In the measured cell, the relaxed fractional coordinates put every atom but H within 0.09 Å of its measured place, and every H within 0.25 Å. A measured place of H is often rough, above all where it was found with X-rays, which hardly see H and put it too near the atom that it is bonded to.", "Measured: volume 16.45 Å³/atom (123 K, diffraction)."], "notes_on_the_results": {"notes": ["DFT reaches this structure both by itself and after a learned potential has taken the relaxation's first steps. No distortion of lower symmetry was looked for, except any that an order of spins or orbitals brings, so the crystal may be unstable against one.", "The strongest bonds, judged by their lengths, form separate GaC₅NH₅Br₃ groups, and the shortest contact between those is H–H at 2.66 Å. Between atoms other than H it is N–Br at 3.48 Å.", "The formation energy is relative to N₂ molecules, H₂ molecules, α-Ga, graphite and solid Br₂.", "The relaxed crystal is itself among the listed phases, and the Materials Project or the COD lists a sample in its space group.", "No moments survive from a start with parallel spins.", "The band gap is direct, at the zone-boundary point k = (0.5, 0, 0). The valence bands are as high at a point near k = (0.52, 0, −0.2), to within 0.01 eV. Here k is in the reciprocal axes of the conventional cell."]}, "run_times": {"relaxation_and_ground_state": ["The learned potential PET-MAD, first guess at the structure, which DFT may not use (60 atoms): 36 s on 4 vCPUs (AMD EPYC).", "r²SCAN+rVV10 single point, 2 runs (60 atoms, 12 k-points, spin-polarised): 16 s each on 16 vCPUs (AMD EPYC).", "r²SCAN+rVV10 relaxation, 4 runs (60 atoms): from 14 s (6 k-points, 8 steps) to 41 s (12 k-points, 11 steps) on 16 vCPUs, summing to 97 s.", "r²SCAN+rVV10 single point with band energies, 3 runs (60 atoms, 12 k-points): from 13 s (bands at 20 k-points) to 27 s (bands at 27 k-points) on 16 vCPUs, summing to 63 s.", "Together these used 54 vCPU-minutes."]}}